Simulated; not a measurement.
{"formula": "NiPt6In", "space_group": "P4/mmm", "property": "electric field gradients and quadrupole couplings", "method": {"name": "r²SCAN", "program": "our DFT code", "known_error": "These runs use our DFT code's usual PAW data, as the ground state did."}, "notes": ["The gradients are for atoms at rest. Vzz is the tensor's principal value of largest size. A coupling is the size of eQVzz/h, for the isotope's tabulated quadrupole moment Q (Stone, IAEA, INDC(NDS)-0833, 2021). A site's number counts its element's sites in the structure's order.", "Spin–orbit coupling is left out, which can move the gradients at and beside Pt and In. In our tests it moved some heavy elements' by next to nothing, and Bi's in Bi₂Se₃ by over half.", "The remaining notes are on the crystal's structure and ground state.", "r²SCAN can give a metal moments that are too large, or that the real one lacks, and can choose the wrong order."], "caution": "Some of these results are doubtful; see the notes after them.", "values": {"sites": {"Ni": {"Vzz_1e21_V_per_m2": 1.23, "asymmetry": 0.17, "isotope": "61Ni", "quadrupole_coupling_size_MHz": 4.81, "highest_NQR_line_MHz": 2.41}, "Pt1": {"Vzz_1e21_V_per_m2": -5.77, "asymmetry": 0.12, "Vzz_axis": "at 35° to its shortest bond (to Pt)"}, "Pt2": {"Vzz_1e21_V_per_m2": -10.3, "asymmetry": 0.02, "Vzz_axis": "along c"}, "Pt3": {"Vzz_1e21_V_per_m2": -7.19, "asymmetry": 0.51}, "In": {"Vzz_1e21_V_per_m2": 1.43, "asymmetry": 0.24, "isotope": "115In", "quadrupole_coupling_size_MHz": 26.7, "highest_NQR_line_MHz": 4.44}}}, "structure": {"cell": {"a": 3.945, "c": 7.862}, "sites": [["Ni", "1a", 0, 0, 0], ["Pt", "1c", 0.5, 0.5, 0], ["Pt", "1d", 0.5, 0.5, 0.5], ["Pt", "4i", 0, 0.5, 0.2379], ["In", "1b", 0, 0, 0.5]], "relaxed_in": "r²SCAN", "starting_structure": "a calculated one from the Alexandria database"}, "ground_state": {"method": "r²SCAN", "program": "our DFT code", "energy_above_hull_meV_per_atom": 29, "magnetic_order": "antiferromagnetic", "kind_of_order_is_decided_in_this_method": false}, "notes_on_the_results": {"notes": ["The gradient at Pt1, Pt2 and Pt3 is what is left of large parts that cancel.", "The gradient at Ni is less sure than the known error says. In our repeats of gradients over 0.3 × 10²¹ V/m² that passed our other checks, our DFT code's and VASP's sizes differed by over a quarter at 17 of 48 sites of Ni, against 4% of the sites of most other elements.", "At Ni and In, a coarser mesh of k-points may change the gradient by up to a quarter, or by 0.04 × 10²¹ V/m² where it is small.", "We haven't compared a gradient at Pt1, Pt2 and Pt3 with measurement, so the known error doesn't cover it.", "The gradients are those of the magnetic state, whose order, uneven filling of the orbitals or slight distortion can give a site a gradient or an asymmetry that the structure's symmetry forbids. Where it makes a site's atoms differ, the largest is given. Vzz runs from −7.19 to −6.92 at Pt3 and from +1.20 to +1.43 at In. An NQR line leaves out the hyperfine field of that order, which would split it.", "The remaining notes are on the crystal's structure and ground state.", "The magnetic order is undecided, since the lowest states are too close to rank with confidence.", "In its magnetic order, a distortion strains the crystal by up to 0.3% and shifts atoms by up to 0.02 Å, which is averaged out in the structure that is given."]}, "run_times": {"this_property": ["Our DFT code, r²SCAN single point with electric field gradients (32 atoms, 245 k-points, spin-polarised): 23 min on 16 vCPUs (Intel Xeon).", "Our DFT code, r²SCAN single point with electric field gradients on a coarser k-mesh as a check (32 atoms, 120 k-points, spin-polarised): 5.1 min on 16 vCPUs (Intel Xeon).", "Together these used 7.5 vCPU-hours."]}}